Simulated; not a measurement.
{"formula": "LaNi4Ge2", "space_group": "R-3m", "property": "Bader charges", "method": {"name": "r²SCAN, with Bader's analysis of the density", "program": "our DFT code", "known_error": "In our tests on over 100 crystals, our DFT code's and VASP's mean charges of an element differed by 0.01 e in the median, and by about 0.3 e at most, in perchlorates, where our DFT code's match a calculation with all the electrons."}, "notes": ["Sites are numbered by element in the order of the structure's list, and are given only where an element's atoms differ by 0.05 e or more.", "A Bader charge is not an oxidation state: in a salt it's usually smaller, and in an alloy it also counts how the atoms share the space.", "Our own script averages the atoms' charges, and gives any maximum of the density on a bond between two like atoms of a non-metal or metalloid to those atoms.", "Electrons between the atoms, as in an electride, count as an atom's unless the density has a maximum there."], "values": {"mean_charges_e": {"La": 1.46, "Ni": -0.16, "Ge": -0.42}, "charges_of_unlike_sites_e": {"Ni1": -0.06, "Ni2": -0.25}, "mean_basin_volumes_Å3": {"La": 22.6, "Ni": 12.3, "Ge": 18.0}}, "structure": {"cell": {"a": 4.011, "c": 23.214}, "sites": [["La", "3a", 0, 0, 0], ["Ni", "6c", 0, 0, 0.1436], ["Ni", "6c", 0, 0, 0.4457], ["Ge", "6c", 0, 0, 0.2439]], "relaxed_in": "r²SCAN", "starting_structure": "a calculated one from the Alexandria database"}, "ground_state": {"method": "r²SCAN", "program": "our DFT code", "energy_above_hull_meV_per_atom": 47, "magnetic_order": "none"}, "run_times": {"this_property": ["Our DFT code, r²SCAN single point with Bader charges (7 atoms, 864 k-points): 28 s on 4 vCPUs (Intel Xeon)."]}}